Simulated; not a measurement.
{"formula": "FeNi5Pt2", "space_group": "Pbam", "property": "electric field gradients and quadrupole couplings", "method": {"name": "r²SCAN", "program": "our DFT code", "known_error": "These runs use our DFT code's usual PAW data, as the ground state did."}, "notes": ["The gradients are for atoms at rest. Vzz is the tensor's principal value of largest size. A coupling is the size of eQVzz/h, for the isotope's tabulated quadrupole moment Q (Stone, IAEA, INDC(NDS)-0833, 2021). A site's number counts its element's sites in the structure's order.", "Spin–orbit coupling is left out, which can move the gradients at and beside Pt. In our tests it moved some heavy elements' by next to nothing, and Bi's in Bi₂Se₃ by over half.", "We haven't compared a gradient at Pt with measurement, so the known error doesn't cover it.", "The gradients are those of the magnetic state, whose order, uneven filling of the orbitals or slight distortion can give a site a gradient or an asymmetry that the structure's symmetry forbids. Where it makes a site's atoms differ, the largest is given. An NQR line leaves out the hyperfine field of that order, which would split it.", "The remaining notes are on the crystal's structure and ground state.", "r²SCAN puts the magnetic metals Cr, Fe and Co too low in energy beside many of their compounds, so one that has been made can seem unstable, most of all where that element is among its competing phases.", "r²SCAN can give a metal moments that are too large, or that the real one lacks, and can choose the wrong order."], "caution": "Some of these results are doubtful; see the notes after them.", "values": {"sites": {"Fe": {"Vzz_1e21_V_per_m2": 2.35, "asymmetry": 0.47}, "Ni1": {"Vzz_1e21_V_per_m2": -2.41, "asymmetry": 0.67, "isotope": "61Ni", "quadrupole_coupling_size_MHz": 9.42, "highest_NQR_line_MHz": 5.05}, "Ni2": {"Vzz_1e21_V_per_m2": -2.04, "asymmetry": 0.13, "isotope": "61Ni", "quadrupole_coupling_size_MHz": 8.01, "highest_NQR_line_MHz": 4.01}, "Ni3": {"Vzz_1e21_V_per_m2": -2.42, "asymmetry": 0.57, "isotope": "61Ni", "quadrupole_coupling_size_MHz": 9.49, "highest_NQR_line_MHz": 5.0}, "Pt": {"Vzz_1e21_V_per_m2": -0.66, "asymmetry": 0.17, "Vzz_axis": "along c"}}}, "structure": {"cell": {"a": 5.144, "b": 10.32, "c": 3.635}, "sites": [["Fe", "2a", 0, 0, 0], ["Ni", "2c", 0, 0.5, 0], ["Ni", "4g", 0.0042, 0.2467, 0], ["Ni", "4h", 0.2476, 0.6254, 0.5], ["Pt", "4h", 0.2499, 0.874, 0.5]], "relaxed_in": "r²SCAN", "starting_structure": "a calculated one from the Alexandria database"}, "ground_state": {"method": "r²SCAN", "program": "our DFT code", "energy_above_hull_meV_per_atom": 2, "magnetic_order": "ferromagnetic"}, "notes_on_the_results": {"notes": ["At Pt, a coarser mesh of k-points changes the gradient by 11%.", "By Löwdin's projections in our DFT code, Pt's d orbitals hold 9.08 electrons, and dxy + dx²−y² − (dxz + dyz)/2 − dz² is −0.01, with z along the axis of Vzz. These counts move charge from anions to cations, so they compare only between sites with like neighbours, and to about 0.03 electron. A positive imbalance makes Vzz more positive, but uneven p orbitals, which aren't counted, often outweigh it.", "The gradient at Pt is what is left of large parts that cancel.", "The gradient at Ni1, Ni2 and Ni3 is less sure than the known error says. In our repeats of gradients over 0.3 × 10²¹ V/m² that passed our other checks, our DFT code's and VASP's sizes differed by over a quarter at 17 of 48 sites of Ni, against 4% of the sites of most other elements.", "At Fe, Ni1, Ni2 and Ni3, a coarser mesh of k-points may change the gradient by up to a quarter, or by 0.04 × 10²¹ V/m² where it is small."]}, "run_times": {"this_property": ["Our DFT code, r²SCAN single point with electric field gradients (16 atoms, 936 k-points, spin-polarised): 3.3 min on 16 vCPUs (Intel Xeon).", "Our DFT code, r²SCAN single point with electric field gradients on a coarser k-mesh as a check (16 atoms, 448 k-points, spin-polarised): 3.1 min on 16 vCPUs (Intel Xeon).", "Our DFT code, r²SCAN single point (16 atoms, 448 k-points, spin-polarised): 1.7 min on 16 vCPUs (AMD EPYC).", "Together these used 2.2 vCPU-hours."]}}